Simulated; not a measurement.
{"material": "amorphous Sn₀.₉Mg₀.₁O₁.₉ on GaN", "family": "amorphous insulators on GaN and silicon carbide", "design": {"channel": "GaN", "host": "Sn", "guest": "Mg", "share": 0.1, "nitrogen": 0}, "what": "one periodic stack of amorphous Sn₀.₉Mg₀.₁O₁.₉ and GaN(0001), with two interfaces", "formula": "Ga120Mg4Sn36H18N120O85", "method": "Quenched from the melt with the learned potential PET-MAD, and partly relaxed in r²SCAN with the channel's inner planes held. The barriers use this stack's line-up, HSE06 edges for the channel, and dielectric-dependent PBE0 edges for the vibrating glass. The channel is two mirrored halves, whose backs are capped with hydrogen and face each other across a gap.", "check_against_measurements": {"summary": "Barriers for holes were compared with 18 photoemission values from three groups, mostly of simple oxides on GaN. A change of insulator within one group's values was 0.63 eV off, against 1.03 eV for predicting no change, but among the metal oxides alone it was hardly better than predicting no change. Barriers for electrons failed the same check (1.6 eV off, no better than no change), and oxynitrides, the interface's own dipole and the other properties are unchecked.", "properties": {"barrier for holes": {"bar": "missed, with an error in a change of 0.63 eV, where 0.5 was allowed and predicting no change gives 1.03", "least_change_taken_as_resolved": "0.65 eV"}}, "failed": {"barrier for electrons": "an error in a change of 1.63 eV, against a bar of 0.50 and 1.60 for predicting no change"}}, "known_limit": "Against 12 measured cases on GaN and SiC, ten of this method's conduction edges were within about 0.8 eV, as often high as low. MgO's was about 3 eV too low, and that of an oxide of Al and Ti 1.5 eV too high. So a change in the barrier for electrons between insulators was no better than predicting none.", "caveats": ["By our own rule, a cell is partly crystallised if its cations' strongest Bragg peak is over half a perfect crystal's. Glassy ones have 0.15 to 0.4 of it, and some lie between.", "The hybrid's gaps of these glasses can miss those of real films by about 2 eV either way. Silica's is 9.9 eV against a measured 8.9 (Afanas'ev and Stesmans, 2000), and MgO's barriers on GaN are 2.3 eV for holes and 0.1 for electrons, against a measured 1.2 and 2.8 (Supardan and colleagues, 2019)."], "quench_ps": 13.8, "partly_crystallised": false, "strongest_bragg_peak_of_the_cations": 0.417, "barriers_ev": {"electrons": -1.344, "holes": 1.36}, "r2scan_gap_at_one_k_point_ev": 1.54, "largest_force_left_ev_angstrom": 0.116, "structure_from_learned_potential": {"lattice_angstrom": [[9.567, 5.524, 0.0], [-9.567, 5.524, 0.0], [0.0, 0.0, 46.369]], "sites_fractional": [["Ga", 0.9979, 0.5004, 0.6058], ["Ga", 0.1674, 0.8333, 0.6052], ["Ga", 0.0028, 0.0018, 0.6046], ["Ga", 0.1674, 0.3371, 0.6044], ["Ga", 0.3357, 0.6697, 0.6035], ["Ga", 0.3323, 0.1632, 0.6061], ["Ga", 0.496, 0.4982, 0.604], ["Ga", 0.6714, 0.8359, 0.6045], ["Ga", 0.502, 0.9985, 0.6069], ["Ga", 0.6668, 0.3348, 0.6044], ["Ga", 0.8337, 0.6672, 0.6051], ["Ga", 0.8347, 0.1694, 0.6061], ["N", 0.1667, 0.6664, 0.5914], ["N", 0.336, 1.0, 0.5916], ["N", 0.1686, 0.1687, 0.5918], ["N", 0.3319, 0.501, 0.5901], ["N", 0.5048, 0.8352, 0.5908], ["N", 0.4971, 0.3306, 0.5912], ["N", 0.6656, 0.6657, 0.5917], ["N", 0.8365, 0.0022, 0.5912], ["N", 0.6671, 0.1673, 0.5921], ["N", 0.8322, 0.5021, 0.5907], ["N", 0.999, 0.834, 0.5911], ["N", 0.0, 0.3347, 0.5911], ["Ga", 0.1662, 0.6664, 0.5494], ["Ga", 0.3342, 0.0002, 0.5497], ["Ga", 0.1673, 0.1671, 0.5494], ["Ga", 0.3329, 0.5, 0.5486], ["Ga", 0.5009, 0.8341, 0.5491], ["Ga", 0.4994, 0.3324, 0.5493], ["Ga", 0.6668, 0.6667, 0.5493], ["Ga", 0.834, 0.0007, 0.5493], ["Ga", 0.6667, 0.1664, 0.5498], ["Ga", 0.8334, 0.5003, 0.5491], ["Ga", 0.9999, 0.8334, 0.5492], ["Ga", 0.9997, 0.3336, 0.5494], ["N", 0.0, 0.5, 0.5353], ["N", 0.1667, 0.8333, 0.5353], ["N", 0.0, 0.0, 0.5353], ["N", 0.1667, 0.3333, 0.5353], ["N", 0.3333, 0.6667, 0.5353], ["N", 0.3333, 0.1667, 0.5353], ["N", 0.5, 0.5, 0.5353], ["N", 0.6667, 0.8333, 0.5353], ["N", 0.5, 0.0, 0.5353], ["N", 0.6667, 0.3333, 0.5353], ["N", 0.8333, 0.6667, 0.5353], ["N", 0.8333, 0.1667, 0.5353], ["Ga", 0.0, 0.5, 0.4931], ["Ga", 0.1667, 0.8333, 0.4931], ["Ga", 0.0, 0.0, 0.4931], ["Ga", 0.1667, 0.3333, 0.4931], ["Ga", 0.3333, 0.6667, 0.4931], ["Ga", 0.3333, 0.1667, 0.4931], ["Ga", 0.5, 0.5, 0.4931], ["Ga", 0.6667, 0.8333, 0.4931], ["Ga", 0.5, 0.0, 0.4931], ["Ga", 0.6667, 0.3333, 0.4931], ["Ga", 0.8333, 0.6667, 0.4931], ["Ga", 0.8333, 0.1667, 0.4931], ["N", 0.1667, 0.6667, 0.4793], ["N", 0.3333, 1.0, 0.4793], ["N", 0.1667, 0.1667, 0.4793], ["N", 0.3333, 0.5, 0.4793], ["N", 0.5, 0.8333, 0.4793], ["N", 0.5, 0.3333, 0.4793], ["N", 0.6667, 0.6667, 0.4793], ["N", 0.8333, 1.0, 0.4793], ["N", 0.6667, 0.1667, 0.4793], ["N", 0.8333, 0.5, 0.4793], ["N", 0.0, 0.8333, 0.4793], ["N", 1.0, 0.3333, 0.4793], ["Ga", 0.1667, 0.6667, 0.4371], ["Ga", 0.3333, 1.0, 0.4371], ["Ga", 0.1667, 0.1667, 0.4371], ["Ga", 0.3333, 0.5, 0.4371], ["Ga", 0.5, 0.8333, 0.4371], ["Ga", 0.5, 0.3333, 0.4371], ["Ga", 0.6667, 0.6667, 0.4371], ["Ga", 0.8333, 1.0, 0.4371], ["Ga", 0.6667, 0.1667, 0.4371], ["Ga", 0.8333, 0.5, 0.4371], ["Ga", 0.0, 0.8333, 0.4371], ["Ga", 1.0, 0.3333, 0.4371], ["N", 0.0, 0.5, 0.4233], ["N", 0.1667, 0.8333, 0.4233], ["N", 0.0, 0.0, 0.4233], ["N", 0.1667, 0.3333, 0.4233], ["N", 0.3333, 0.6667, 0.4233], ["N", 0.3333, 0.1667, 0.4233], ["N", 0.5, 0.5, 0.4233], ["N", 0.6667, 0.8333, 0.4233], ["N", 0.5, 0.0, 0.4233], ["N", 0.6667, 0.3333, 0.4233], ["N", 0.8333, 0.6667, 0.4233], ["N", 0.8333, 0.1667, 0.4233], ["Ga", 0.0, 0.5, 0.381], ["Ga", 0.1667, 0.8333, 0.381], ["Ga", 0.0, 0.0, 0.381], ["Ga", 0.1667, 0.3333, 0.381], ["Ga", 0.3333, 0.6667, 0.381], ["Ga", 0.3333, 0.1667, 0.381], ["Ga", 0.5, 0.5, 0.381], ["Ga", 0.6667, 0.8333, 0.381], ["Ga", 0.5, 0.0, 0.381], ["Ga", 0.6667, 0.3333, 0.381], ["Ga", 0.8333, 0.6667, 0.381], ["Ga", 0.8333, 0.1667, 0.381], ["N", 0.1667, 0.6667, 0.3672], ["N", 0.3333, 1.0, 0.3672], ["N", 0.1667, 0.1667, 0.3672], ["N", 0.3333, 0.5, 0.3672], ["N", 0.5, 0.8333, 0.3672], ["N", 0.5, 0.3333, 0.3672], ["N", 0.6667, 0.6667, 0.3672], ["N", 0.8333, 1.0, 0.3672], ["N", 0.6667, 0.1667, 0.3672], ["N", 0.8333, 0.5, 0.3672], ["N", 0.0, 0.8333, 0.3672], ["N", 1.0, 0.3333, 0.3672], ["H", 0.3333, 1.0, 0.3452], ["H", 0.1667, 0.1667, 0.3452], ["H", 0.3333, 0.5, 0.3452], ["H", 0.5, 0.8333, 0.3452], ["H", 0.6667, 0.6667, 0.3452], ["H", 0.6667, 0.1667, 0.3452], ["H", 0.8333, 0.5, 0.3452], ["H", 0.0, 0.8333, 0.3452], ["H", 1.0, 0.3333, 0.3452], ["Ga", 0.9908, 0.4939, 0.9993], ["Ga", 0.1587, 0.8266, 0.9998], ["Ga", 0.9956, 0.9984, 0.999], ["Ga", 0.1573, 0.3247, 0.0011], ["Ga", 0.3218, 0.6588, 0.9993], ["Ga", 0.3227, 0.1588, 0.9999], ["Ga", 0.4916, 0.4962, 0.0006], ["Ga", 0.6607, 0.8296, 0.0001], ["Ga", 0.49, 0.9948, 0.0008], ["Ga", 0.6596, 0.3306, 0.0004], ["Ga", 0.8267, 0.6612, 0.9989], ["Ga", 0.8242, 0.1615, 0.0009], ["N", 0.1579, 0.6603, 0.0139], ["N", 0.324, 0.9924, 0.0147], ["N", 0.1589, 0.1605, 0.0151], ["N", 0.3255, 0.4957, 0.0144], ["N", 0.4916, 0.8267, 0.0129], ["N", 0.4921, 0.3293, 0.0134], ["N", 0.6611, 0.6631, 0.0137], ["N", 0.8262, 0.9959, 0.0141], ["N", 0.658, 0.1625, 0.0142], ["N", 0.8262, 0.4963, 0.0141], ["N", 0.9926, 0.8281, 0.0129], ["N", 0.9902, 0.3284, 0.0139], ["Ga", 0.1657, 0.666, 0.0556], ["Ga", 0.332, 0.999, 0.056], ["Ga", 0.1657, 0.1656, 0.0561], ["Ga", 0.3325, 0.4997, 0.0559], ["Ga", 0.4989, 0.8322, 0.0554], ["Ga", 0.4988, 0.3326, 0.0555], ["Ga", 0.6665, 0.6663, 0.0556], ["Ga", 0.8331, 0.9996, 0.0558], ["Ga", 0.6658, 0.1663, 0.056], ["Ga", 0.8329, 0.4999, 0.0557], ["Ga", 0.9992, 0.8329, 0.0552], ["Ga", 0.9989, 0.3331, 0.0558], ["N", 0.0, 0.5, 0.0698], ["N", 0.1667, 0.8333, 0.0698], ["N", 0.0, 0.0, 0.0698], ["N", 0.1667, 0.3333, 0.0698], ["N", 0.3333, 0.6667, 0.0698], ["N", 0.3333, 0.1667, 0.0698], ["N", 0.5, 0.5, 0.0698], ["N", 0.6667, 0.8333, 0.0698], ["N", 0.5, 0.0, 0.0698], ["N", 0.6667, 0.3333, 0.0698], ["N", 0.8333, 0.6667, 0.0698], ["N", 0.8333, 0.1667, 0.0698], ["Ga", 0.0, 0.5, 0.112], ["Ga", 0.1667, 0.8333, 0.112], ["Ga", 0.0, 0.0, 0.112], ["Ga", 0.1667, 0.3333, 0.112], ["Ga", 0.3333, 0.6667, 0.112], ["Ga", 0.3333, 0.1667, 0.112], ["Ga", 0.5, 0.5, 0.112], ["Ga", 0.6667, 0.8333, 0.112], ["Ga", 0.5, 0.0, 0.112], ["Ga", 0.6667, 0.3333, 0.112], ["Ga", 0.8333, 0.6667, 0.112], ["Ga", 0.8333, 0.1667, 0.112], ["N", 0.1667, 0.6667, 0.1258], ["N", 0.3333, 1.0, 0.1258], ["N", 0.1667, 0.1667, 0.1258], ["N", 0.3333, 0.5, 0.1258], ["N", 0.5, 0.8333, 0.1258], ["N", 0.5, 0.3333, 0.1258], ["N", 0.6667, 0.6667, 0.1258], ["N", 0.8333, 1.0, 0.1258], ["N", 0.6667, 0.1667, 0.1258], ["N", 0.8333, 0.5, 0.1258], ["N", 0.0, 0.8333, 0.1258], ["N", 1.0, 0.3333, 0.1258], ["Ga", 0.1667, 0.6667, 0.168], ["Ga", 0.3333, 1.0, 0.168], ["Ga", 0.1667, 0.1667, 0.168], ["Ga", 0.3333, 0.5, 0.168], ["Ga", 0.5, 0.8333, 0.168], ["Ga", 0.5, 0.3333, 0.168], ["Ga", 0.6667, 0.6667, 0.168], ["Ga", 0.8333, 1.0, 0.168], ["Ga", 0.6667, 0.1667, 0.168], ["Ga", 0.8333, 0.5, 0.168], ["Ga", 0.0, 0.8333, 0.168], ["Ga", 1.0, 0.3333, 0.168], ["N", 0.0, 0.5, 0.1818], ["N", 0.1667, 0.8333, 0.1818], ["N", 0.0, 0.0, 0.1818], ["N", 0.1667, 0.3333, 0.1818], ["N", 0.3333, 0.6667, 0.1818], ["N", 0.3333, 0.1667, 0.1818], ["N", 0.5, 0.5, 0.1818], ["N", 0.6667, 0.8333, 0.1818], ["N", 0.5, 0.0, 0.1818], ["N", 0.6667, 0.3333, 0.1818], ["N", 0.8333, 0.6667, 0.1818], ["N", 0.8333, 0.1667, 0.1818], ["Ga", 0.0, 0.5, 0.224], ["Ga", 0.1667, 0.8333, 0.224], ["Ga", 0.0, 0.0, 0.224], ["Ga", 0.1667, 0.3333, 0.224], ["Ga", 0.3333, 0.6667, 0.224], ["Ga", 0.3333, 0.1667, 0.224], ["Ga", 0.5, 0.5, 0.224], ["Ga", 0.6667, 0.8333, 0.224], ["Ga", 0.5, 0.0, 0.224], ["Ga", 0.6667, 0.3333, 0.224], ["Ga", 0.8333, 0.6667, 0.224], ["Ga", 0.8333, 0.1667, 0.224], ["N", 0.1667, 0.6667, 0.2378], ["N", 0.3333, 1.0, 0.2378], ["N", 0.1667, 0.1667, 0.2378], ["N", 0.3333, 0.5, 0.2378], ["N", 0.5, 0.8333, 0.2378], ["N", 0.5, 0.3333, 0.2378], ["N", 0.6667, 0.6667, 0.2378], ["N", 0.8333, 1.0, 0.2378], ["N", 0.6667, 0.1667, 0.2378], ["N", 0.8333, 0.5, 0.2378], ["N", 0.0, 0.8333, 0.2378], ["N", 1.0, 0.3333, 0.2378], ["H", 0.3333, 1.0, 0.2598], ["H", 0.1667, 0.1667, 0.2598], ["H", 0.3333, 0.5, 0.2598], ["H", 0.5, 0.8333, 0.2598], ["H", 0.6667, 0.6667, 0.2598], ["H", 0.6667, 0.1667, 0.2598], ["H", 0.8333, 0.5, 0.2598], ["H", 0.0, 0.8333, 0.2598], ["H", 1.0, 0.3333, 0.2598], ["O", 0.9704, 0.4876, 0.6441], ["O", 0.8987, 0.0173, 0.6945], ["O", 0.5696, 0.1485, 0.8596], ["O", 0.1337, 0.6321, 0.7454], ["O", 0.4391, 0.3012, 0.8575], ["Sn", 0.8454, 0.8348, 0.6702], ["O", 0.236, 0.5988, 0.6956], ["O", 0.1575, 0.9663, 0.7888], ["O", 0.2989, 0.1359, 0.962], ["O", 0.7576, 0.9816, 0.8501], ["O", 0.3046, 0.9204, 0.6989], ["Mg", 0.754, 0.1645, 0.8753], ["O", 0.8402, 0.162, 0.6452], ["O", 0.9739, 0.9844, 0.9604], ["Sn", 0.9147, 0.9223, 0.7341], ["O", 0.0889, 0.3046, 0.7003], ["Sn", 0.3154, 0.7715, 0.7219], ["Sn", 0.3236, 0.951, 0.7987], ["Sn", 0.8375, 0.0065, 0.9385], ["O", 0.7923, 0.8461, 0.9096], ["Sn", 0.5259, 0.8375, 0.6665], ["O", 0.3662, 0.5758, 0.8063], ["O", 0.1129, 0.5997, 0.853], ["O", 0.476, 0.0002, 0.9612], ["O", 0.7552, 0.7672, 0.709], ["O", 0.1613, 0.483, 0.9114], ["O", 0.3613, 0.3814, 0.6946], ["O", 0.6103, 0.6189, 0.8595], ["Sn", 0.7485, 0.6107, 0.7797], ["Sn", 0.7392, 0.9201, 0.8062], ["O", 0.5057, 0.6621, 0.6878], ["O", 0.0134, 0.009, 0.6459], ["Sn", 0.9428, 0.4606, 0.8323], ["Sn", 0.6348, 0.1502, 0.9378], ["O", 0.2761, 0.7522, 0.8047], ["O", 0.6491, 0.999, 0.9108], ["Sn", 0.7908, 0.6489, 0.8442], ["O", 0.3059, 0.8104, 0.915], ["O", 0.0906, 0.1337, 0.8599], ["Mg", 0.9533, 0.6306, 0.7354], ["O", 0.7357, 0.876, 0.7581], ["O", 0.8293, 0.6703, 0.646], ["O", 0.4571, 0.4682, 0.6428], ["Sn", 0.2914, 0.9893, 0.9375], ["Sn", 0.2984, 0.6407, 0.8404], ["O", 0.7904, 0.6265, 0.9593], ["O", 0.0665, 0.4367, 0.8003], ["O", 0.9479, 0.3078, 0.8588], ["O", 0.9454, 0.0533, 0.8039], ["O", 0.7697, 0.2947, 0.9106], ["Sn", 0.113, 0.3213, 0.8813], ["Sn", 0.9964, 0.1802, 0.667], ["Sn", 0.8054, 0.4746, 0.9312], ["Sn", 0.4871, 0.3341, 0.667], ["O", 0.4684, 0.1235, 0.9145], ["Sn", 0.038, 0.2436, 0.782], ["O", 0.8632, 0.2101, 0.763], ["O", 0.8891, 0.6097, 0.8109], ["O", 0.7887, 0.1326, 0.961], ["Mg", 0.3884, 0.4158, 0.8162], ["O", 0.9699, 0.6189, 0.9102], ["O", 0.4467, 0.8018, 0.8605], ["Mg", 0.0671, 0.459, 0.7159], ["O", 0.4804, 0.6398, 0.9123], ["O", 0.7732, 0.4601, 0.8561], ["Sn", 0.602, 0.3024, 0.8315], ["O", 0.2073, 0.0006, 0.8999], ["O", 0.1479, 0.3136, 0.9626], ["O", 0.1614, 0.812, 0.9597], ["Sn", 0.3842, 0.0874, 0.7283], ["Sn", 0.4783, 0.8171, 0.9018], ["Sn", 0.5812, 0.7288, 0.7298], ["O", 0.4959, 0.1451, 0.7998], ["O", 0.2859, 0.6282, 0.9597], ["Sn", 0.4718, 0.4678, 0.8836], ["O", 0.974, 0.502, 0.9599], ["Sn", 0.1231, 0.0587, 0.8216], ["O", 0.9439, 0.8454, 0.8521], ["O", 0.5847, 0.4476, 0.8076], ["O", 0.2173, 0.0955, 0.7064], ["Sn", 0.2369, 0.5832, 0.7766], ["O", 0.0035, 0.8398, 0.6946], ["O", 0.2978, 0.3427, 0.9068], ["O", 0.3688, 0.6729, 0.6426], ["O", 0.6633, 0.4872, 0.6915], ["O", 0.6587, 0.3574, 0.6439], ["O", 0.4818, 0.5193, 0.9608], ["O", 0.1557, 0.829, 0.6437], ["O", 0.1644, 0.3433, 0.6449], ["Sn", 0.6004, 0.3896, 0.731], ["O", 0.5267, 0.8807, 0.7092], ["Sn", 0.8324, 0.5039, 0.6677], ["O", 0.5088, 0.2264, 0.6984], ["Sn", 0.6574, 0.6658, 0.9366], ["O", 0.2985, 0.4629, 0.8583], ["O", 0.7754, 0.4765, 0.7549], ["Sn", 0.185, 0.9682, 0.6721], ["O", 0.3301, 0.1535, 0.6469], ["O", 0.0572, 0.1152, 0.7493], ["O", 0.1794, 0.3967, 0.7528], ["O", 0.6931, 0.8436, 0.6454], ["O", 0.6046, 0.9774, 0.7959], ["Sn", 0.3766, 0.1017, 0.8755], ["Sn", 0.2938, 0.4628, 0.9405], ["O", 0.508, 0.9805, 0.6457], ["Sn", 0.1322, 0.6391, 0.9329], ["O", 0.5919, 0.1991, 0.7443], ["Sn", 0.2215, 0.2656, 0.7259], ["O", 0.5872, 0.5626, 0.7498], ["O", 0.731, 0.7366, 0.8093], ["O", 0.9144, 0.7626, 0.7553], ["O", 0.2735, 0.0143, 0.8386], ["O", 0.7675, 0.2996, 0.8125], ["O", 0.9242, 0.5041, 0.7037], ["O", 0.6388, 0.5051, 0.912], ["O", 0.6686, 0.3247, 0.9606], ["O", 0.6671, 0.8284, 0.9594], ["Sn", 0.3207, 0.5095, 0.6701], ["O", 0.9385, 0.1325, 0.9027], ["Sn", 0.901, 0.9716, 0.8745], ["Sn", 0.679, 0.1667, 0.7784], ["O", 0.402, 0.6917, 0.7496], ["O", 0.3479, 0.9279, 0.7545], ["O", 0.3903, 0.2663, 0.7462], ["O", 0.2064, 0.2556, 0.8044]]}, "structure_after_r2scan": {"lattice_angstrom": [[9.567, 5.524, 0.0], [-9.567, 5.524, 0.0], [0.0, 0.0, 46.369]], "sites_fractional": [["Ga", 0.0027, 0.5024, 0.6055], ["Ga", 0.1721, 0.8359, 0.6052], ["Ga", 0.0081, 0.0052, 0.6045], ["Ga", 0.1725, 0.3401, 0.6045], ["Ga", 0.3408, 0.6727, 0.6035], ["Ga", 0.3375, 0.1662, 0.6059], ["Ga", 0.501, 0.5006, 0.6037], ["Ga", 0.6765, 0.838, 0.6043], ["Ga", 0.507, 0.0012, 0.6065], ["Ga", 0.672, 0.3374, 0.6041], ["Ga", 0.8384, 0.67, 0.6049], ["Ga", 0.8397, 0.1719, 0.6063], ["N", 0.1713, 0.6689, 0.5915], ["N", 0.3405, 0.0026, 0.5916], ["N", 0.1738, 0.1718, 0.5918], ["N", 0.3368, 0.5038, 0.5903], ["N", 0.5097, 0.8377, 0.5907], ["N", 0.5019, 0.333, 0.5912], ["N", 0.6703, 0.6679, 0.5917], ["N", 0.8412, 0.005, 0.5913], ["N", 0.6722, 0.17, 0.5921], ["N", 0.8369, 0.5048, 0.5907], ["N", 0.0039, 0.8369, 0.5913], ["N", 0.0048, 0.3369, 0.5911], ["Ga", 0.1667, 0.6667, 0.5494], ["Ga", 0.3346, 0.0005, 0.5496], ["Ga", 0.1678, 0.1675, 0.5493], ["Ga", 0.3332, 0.5002, 0.5486], ["Ga", 0.5014, 0.8345, 0.549], ["Ga", 0.4998, 0.3325, 0.5492], ["Ga", 0.6673, 0.6669, 0.5492], ["Ga", 0.8344, 0.0011, 0.5492], ["Ga", 0.6672, 0.1666, 0.5497], ["Ga", 0.8339, 0.5007, 0.549], ["Ga", 0.0004, 0.8336, 0.5492], ["Ga", 0.0002, 0.3337, 0.5493], ["N", 0.0, 0.5, 0.5353], ["N", 0.1667, 0.8333, 0.5353], ["N", 0.0, 0.0, 0.5353], ["N", 0.1667, 0.3333, 0.5353], ["N", 0.3333, 0.6667, 0.5353], ["N", 0.3333, 0.1667, 0.5353], ["N", 0.5, 0.5, 0.5353], ["N", 0.6667, 0.8333, 0.5353], ["N", 0.5, 0.0, 0.5353], ["N", 0.6667, 0.3333, 0.5353], ["N", 0.8333, 0.6667, 0.5353], ["N", 0.8333, 0.1667, 0.5353], ["Ga", 0.0, 0.5, 0.4931], ["Ga", 0.1667, 0.8333, 0.4931], ["Ga", 0.0, 0.0, 0.4931], ["Ga", 0.1667, 0.3333, 0.4931], ["Ga", 0.3333, 0.6667, 0.4931], ["Ga", 0.3333, 0.1667, 0.4931], ["Ga", 0.5, 0.5, 0.4931], ["Ga", 0.6667, 0.8333, 0.4931], ["Ga", 0.5, 0.0, 0.4931], ["Ga", 0.6667, 0.3333, 0.4931], ["Ga", 0.8333, 0.6667, 0.4931], ["Ga", 0.8333, 0.1667, 0.4931], ["N", 0.1667, 0.6667, 0.4793], ["N", 0.3333, 1.0, 0.4793], ["N", 0.1667, 0.1667, 0.4793], ["N", 0.3333, 0.5, 0.4793], ["N", 0.5, 0.8333, 0.4793], ["N", 0.5, 0.3333, 0.4793], ["N", 0.6667, 0.6667, 0.4793], ["N", 0.8333, 1.0, 0.4793], ["N", 0.6667, 0.1667, 0.4793], ["N", 0.8333, 0.5, 0.4793], ["N", 0.0, 0.8333, 0.4793], ["N", 1.0, 0.3333, 0.4793], ["Ga", 0.1667, 0.6667, 0.4371], ["Ga", 0.3333, 1.0, 0.4371], ["Ga", 0.1667, 0.1667, 0.4371], ["Ga", 0.3333, 0.5, 0.4371], ["Ga", 0.5, 0.8333, 0.4371], ["Ga", 0.5, 0.3333, 0.4371], ["Ga", 0.6667, 0.6667, 0.4371], ["Ga", 0.8333, 1.0, 0.4371], ["Ga", 0.6667, 0.1667, 0.4371], ["Ga", 0.8333, 0.5, 0.4371], ["Ga", 0.0, 0.8333, 0.4371], ["Ga", 1.0, 0.3333, 0.4371], ["N", 0.0, 0.5, 0.4233], ["N", 0.1667, 0.8333, 0.4233], ["N", 0.0, 0.0, 0.4233], ["N", 0.1667, 0.3333, 0.4233], ["N", 0.3333, 0.6667, 0.4233], ["N", 0.3333, 0.1667, 0.4233], ["N", 0.5, 0.5, 0.4233], ["N", 0.6667, 0.8333, 0.4233], ["N", 0.5, 0.0, 0.4233], ["N", 0.6667, 0.3333, 0.4233], ["N", 0.8333, 0.6667, 0.4233], ["N", 0.8333, 0.1667, 0.4233], ["Ga", 0.0, 0.5, 0.381], ["Ga", 0.1667, 0.8333, 0.381], ["Ga", 0.0, 0.0, 0.381], ["Ga", 0.1667, 0.3333, 0.381], ["Ga", 0.3333, 0.6667, 0.381], ["Ga", 0.3333, 0.1667, 0.381], ["Ga", 0.5, 0.5, 0.381], ["Ga", 0.6667, 0.8333, 0.381], ["Ga", 0.5, 0.0, 0.381], ["Ga", 0.6667, 0.3333, 0.381], ["Ga", 0.8333, 0.6667, 0.381], ["Ga", 0.8333, 0.1667, 0.381], ["N", 0.1667, 0.6667, 0.3672], ["N", 0.3333, 1.0, 0.3672], ["N", 0.1667, 0.1667, 0.3672], ["N", 0.3333, 0.5, 0.3672], ["N", 0.5, 0.8333, 0.3672], ["N", 0.5, 0.3333, 0.3672], ["N", 0.6667, 0.6667, 0.3672], ["N", 0.8333, 1.0, 0.3672], ["N", 0.6667, 0.1667, 0.3672], ["N", 0.8333, 0.5, 0.3672], ["N", 0.0, 0.8333, 0.3672], ["N", 1.0, 0.3333, 0.3672], ["H", 0.3333, 1.0, 0.3452], ["H", 0.1667, 0.1667, 0.3452], ["H", 0.3333, 0.5, 0.3452], ["H", 0.5, 0.8333, 0.3452], ["H", 0.6667, 0.6667, 0.3452], ["H", 0.6667, 0.1667, 0.3452], ["H", 0.8333, 0.5, 0.3452], ["H", 0.0, 0.8333, 0.3452], ["H", 1.0, 0.3333, 0.3452], ["Ga", 0.9963, 0.4978, 0.9995], ["Ga", 0.164, 0.8305, 0.9996], ["Ga", 0.0002, 0.0013, 0.9995], ["Ga", 0.1627, 0.3282, 0.0009], ["Ga", 0.3268, 0.6622, 0.9996], ["Ga", 0.3277, 0.1626, 0.9997], ["Ga", 0.497, 0.5001, 0.0006], ["Ga", 0.6659, 0.8335, 0.0003], ["Ga", 0.495, 0.9985, 0.0007], ["Ga", 0.6647, 0.3343, 0.0006], ["Ga", 0.8315, 0.6643, 0.9995], ["Ga", 0.8293, 0.1649, 0.0014], ["N", 0.1628, 0.6641, 0.0137], ["N", 0.3288, 0.9958, 0.0144], ["N", 0.1638, 0.164, 0.0149], ["N", 0.3305, 0.499, 0.0142], ["N", 0.4964, 0.8302, 0.0126], ["N", 0.4969, 0.3328, 0.0132], ["N", 0.6658, 0.6667, 0.0136], ["N", 0.8308, 0.999, 0.0142], ["N", 0.6626, 0.1659, 0.0141], ["N", 0.8313, 0.4995, 0.0141], ["N", 0.9976, 0.8312, 0.0128], ["N", 0.9958, 0.3319, 0.0137], ["Ga", 0.1661, 0.6665, 0.0557], ["Ga", 0.3323, 0.9994, 0.056], ["Ga", 0.1663, 0.1661, 0.0562], ["Ga", 0.3328, 0.4999, 0.056], ["Ga", 0.4993, 0.8326, 0.0555], ["Ga", 0.4992, 0.3329, 0.0556], ["Ga", 0.6669, 0.6667, 0.0558], ["Ga", 0.8335, 0.9999, 0.056], ["Ga", 0.6661, 0.1666, 0.0561], ["Ga", 0.8334, 0.5002, 0.0559], ["Ga", 0.9998, 0.8332, 0.0553], ["Ga", 0.9995, 0.3335, 0.0558], ["N", 0.0, 0.5, 0.0698], ["N", 0.1667, 0.8333, 0.0698], ["N", 0.0, 0.0, 0.0698], ["N", 0.1667, 0.3333, 0.0698], ["N", 0.3333, 0.6667, 0.0698], ["N", 0.3333, 0.1667, 0.0698], ["N", 0.5, 0.5, 0.0698], ["N", 0.6667, 0.8333, 0.0698], ["N", 0.5, 0.0, 0.0698], ["N", 0.6667, 0.3333, 0.0698], ["N", 0.8333, 0.6667, 0.0698], ["N", 0.8333, 0.1667, 0.0698], ["Ga", 0.0, 0.5, 0.112], ["Ga", 0.1667, 0.8333, 0.112], ["Ga", 0.0, 0.0, 0.112], ["Ga", 0.1667, 0.3333, 0.112], ["Ga", 0.3333, 0.6667, 0.112], ["Ga", 0.3333, 0.1667, 0.112], ["Ga", 0.5, 0.5, 0.112], ["Ga", 0.6667, 0.8333, 0.112], ["Ga", 0.5, 0.0, 0.112], ["Ga", 0.6667, 0.3333, 0.112], ["Ga", 0.8333, 0.6667, 0.112], ["Ga", 0.8333, 0.1667, 0.112], ["N", 0.1667, 0.6667, 0.1258], ["N", 0.3333, 1.0, 0.1258], ["N", 0.1667, 0.1667, 0.1258], ["N", 0.3333, 0.5, 0.1258], ["N", 0.5, 0.8333, 0.1258], ["N", 0.5, 0.3333, 0.1258], ["N", 0.6667, 0.6667, 0.1258], ["N", 0.8333, 1.0, 0.1258], ["N", 0.6667, 0.1667, 0.1258], ["N", 0.8333, 0.5, 0.1258], ["N", 0.0, 0.8333, 0.1258], ["N", 1.0, 0.3333, 0.1258], ["Ga", 0.1667, 0.6667, 0.168], ["Ga", 0.3333, 1.0, 0.168], ["Ga", 0.1667, 0.1667, 0.168], ["Ga", 0.3333, 0.5, 0.168], ["Ga", 0.5, 0.8333, 0.168], ["Ga", 0.5, 0.3333, 0.168], ["Ga", 0.6667, 0.6667, 0.168], ["Ga", 0.8333, 1.0, 0.168], ["Ga", 0.6667, 0.1667, 0.168], ["Ga", 0.8333, 0.5, 0.168], ["Ga", 0.0, 0.8333, 0.168], ["Ga", 1.0, 0.3333, 0.168], ["N", 0.0, 0.5, 0.1818], ["N", 0.1667, 0.8333, 0.1818], ["N", 0.0, 0.0, 0.1818], ["N", 0.1667, 0.3333, 0.1818], ["N", 0.3333, 0.6667, 0.1818], ["N", 0.3333, 0.1667, 0.1818], ["N", 0.5, 0.5, 0.1818], ["N", 0.6667, 0.8333, 0.1818], ["N", 0.5, 0.0, 0.1818], ["N", 0.6667, 0.3333, 0.1818], ["N", 0.8333, 0.6667, 0.1818], ["N", 0.8333, 0.1667, 0.1818], ["Ga", 0.0, 0.5, 0.224], ["Ga", 0.1667, 0.8333, 0.224], ["Ga", 0.0, 0.0, 0.224], ["Ga", 0.1667, 0.3333, 0.224], ["Ga", 0.3333, 0.6667, 0.224], ["Ga", 0.3333, 0.1667, 0.224], ["Ga", 0.5, 0.5, 0.224], ["Ga", 0.6667, 0.8333, 0.224], ["Ga", 0.5, 0.0, 0.224], ["Ga", 0.6667, 0.3333, 0.224], ["Ga", 0.8333, 0.6667, 0.224], ["Ga", 0.8333, 0.1667, 0.224], ["N", 0.1667, 0.6667, 0.2378], ["N", 0.3333, 1.0, 0.2378], ["N", 0.1667, 0.1667, 0.2378], ["N", 0.3333, 0.5, 0.2378], ["N", 0.5, 0.8333, 0.2378], ["N", 0.5, 0.3333, 0.2378], ["N", 0.6667, 0.6667, 0.2378], ["N", 0.8333, 1.0, 0.2378], ["N", 0.6667, 0.1667, 0.2378], ["N", 0.8333, 0.5, 0.2378], ["N", 0.0, 0.8333, 0.2378], ["N", 1.0, 0.3333, 0.2378], ["H", 0.3333, 1.0, 0.2598], ["H", 0.1667, 0.1667, 0.2598], ["H", 0.3333, 0.5, 0.2598], ["H", 0.5, 0.8333, 0.2598], ["H", 0.6667, 0.6667, 0.2598], ["H", 0.6667, 0.1667, 0.2598], ["H", 0.8333, 0.5, 0.2598], ["H", 0.0, 0.8333, 0.2598], ["H", 1.0, 0.3333, 0.2598], ["O", 0.9806, 0.494, 0.644], ["O", 0.9075, 0.0251, 0.6945], ["O", 0.5893, 0.1641, 0.8595], ["O", 0.1512, 0.6436, 0.7448], ["O", 0.4595, 0.3173, 0.8575], ["Sn", 0.8594, 0.8436, 0.6701], ["O", 0.2522, 0.6073, 0.6956], ["O", 0.1772, 0.9801, 0.7885], ["O", 0.3141, 0.1458, 0.9614], ["O", 0.7782, 0.9921, 0.85], ["O", 0.3198, 0.9293, 0.6987], ["Mg", 0.7751, 0.183, 0.8759], ["O", 0.8531, 0.1722, 0.6455], ["O", 0.9898, 0.9992, 0.9607], ["Sn", 0.9292, 0.9332, 0.7338], ["O", 0.1016, 0.3112, 0.7004], ["Sn", 0.3329, 0.782, 0.7216], ["Sn", 0.3435, 0.9656, 0.7984], ["Sn", 0.8525, 0.0179, 0.9385], ["O", 0.8123, 0.8584, 0.9098], ["Sn", 0.5397, 0.8451, 0.6662], ["O", 0.3842, 0.5878, 0.8056], ["O", 0.1335, 0.6139, 0.8523], ["O", 0.4887, 0.0097, 0.9609], ["O", 0.7712, 0.7739, 0.7089], ["O", 0.176, 0.4924, 0.911], ["O", 0.3749, 0.3893, 0.6944], ["O", 0.6346, 0.6366, 0.8599], ["Sn", 0.7679, 0.6245, 0.7796], ["Sn", 0.7589, 0.9337, 0.8066], ["O", 0.5211, 0.6705, 0.6878], ["O", 0.0248, 0.0164, 0.6459], ["Sn", 0.9631, 0.4757, 0.8318], ["Sn", 0.6496, 0.1611, 0.9381], ["O", 0.2973, 0.7669, 0.804], ["O", 0.6655, 0.0109, 0.9107], ["Sn", 0.8128, 0.6644, 0.8438], ["O", 0.3216, 0.8195, 0.9144], ["O", 0.1096, 0.1482, 0.8599], ["Mg", 0.9724, 0.6467, 0.7347], ["O", 0.7511, 0.8871, 0.7576], ["O", 0.8423, 0.6789, 0.646], ["O", 0.4697, 0.4751, 0.6429], ["Sn", 0.3074, 0.9993, 0.9372], ["Sn", 0.3182, 0.6552, 0.8395], ["O", 0.8045, 0.6372, 0.9593], ["O", 0.085, 0.4493, 0.7998], ["O", 0.9675, 0.3225, 0.8584], ["O", 0.9646, 0.0655, 0.8037], ["O", 0.7853, 0.3067, 0.9109], ["Sn", 0.132, 0.3346, 0.8808], ["Sn", 0.0086, 0.1869, 0.667], ["Sn", 0.8205, 0.4863, 0.9316], ["Sn", 0.5, 0.341, 0.6668], ["O", 0.4856, 0.1332, 0.914], ["Sn", 0.0582, 0.2557, 0.7818], ["O", 0.883, 0.2218, 0.7633], ["O", 0.9106, 0.6251, 0.8105], ["O", 0.8015, 0.1419, 0.9611], ["Mg", 0.4081, 0.4287, 0.8158], ["O", 0.9852, 0.6279, 0.9098], ["O", 0.4665, 0.8153, 0.8596], ["Mg", 0.079, 0.4681, 0.7146], ["O", 0.4984, 0.6542, 0.9118], ["O", 0.7942, 0.4755, 0.8558], ["Sn", 0.6224, 0.3174, 0.8314], ["O", 0.2257, 0.0142, 0.8993], ["O", 0.1607, 0.3218, 0.9622], ["O", 0.1751, 0.8213, 0.9592], ["Sn", 0.4042, 0.0991, 0.7276], ["Sn", 0.4955, 0.8303, 0.901], ["Sn", 0.5982, 0.7391, 0.7295], ["O", 0.5163, 0.1596, 0.7994], ["O", 0.2968, 0.635, 0.9595], ["Sn", 0.4914, 0.4847, 0.8833], ["O", 0.9869, 0.5116, 0.9598], ["Sn", 0.1409, 0.0698, 0.8217], ["O", 0.9661, 0.862, 0.8516], ["O", 0.6059, 0.4629, 0.8076], ["O", 0.2341, 0.105, 0.7064], ["Sn", 0.2546, 0.5945, 0.776], ["O", 0.0192, 0.851, 0.6944], ["O", 0.3165, 0.3562, 0.9063], ["O", 0.3815, 0.6802, 0.6424], ["O", 0.6761, 0.4949, 0.6914], ["O", 0.6701, 0.365, 0.6437], ["O", 0.4947, 0.5297, 0.9607], ["O", 0.1698, 0.8373, 0.6438], ["O", 0.1762, 0.3497, 0.6451], ["Sn", 0.6192, 0.4019, 0.731], ["O", 0.5439, 0.8916, 0.7088], ["Sn", 0.8439, 0.512, 0.6673], ["O", 0.5268, 0.2333, 0.6975], ["Sn", 0.6719, 0.6766, 0.9368], ["O", 0.3192, 0.4791, 0.858], ["O", 0.7954, 0.4916, 0.7545], ["Sn", 0.2, 0.977, 0.672], ["O", 0.3407, 0.1606, 0.647], ["O", 0.0742, 0.1254, 0.749], ["O", 0.2005, 0.407, 0.7529], ["O", 0.7059, 0.8502, 0.6453], ["O", 0.6265, 0.9928, 0.7959], ["Sn", 0.3961, 0.1182, 0.8754], ["Sn", 0.3072, 0.4714, 0.9404], ["O", 0.5215, 0.9874, 0.6454], ["Sn", 0.1469, 0.6487, 0.933], ["O", 0.6137, 0.2135, 0.7439], ["Sn", 0.2378, 0.2747, 0.7258], ["O", 0.6045, 0.5737, 0.7498], ["O", 0.751, 0.7505, 0.8092], ["O", 0.9336, 0.7775, 0.7555], ["O", 0.2948, 0.0299, 0.8384], ["O", 0.788, 0.3161, 0.812], ["O", 0.9383, 0.5169, 0.7033], ["O", 0.6545, 0.517, 0.9119], ["O", 0.6816, 0.3345, 0.9606], ["O", 0.6827, 0.8387, 0.9594], ["Sn", 0.336, 0.5179, 0.6697], ["O", 0.9549, 0.1455, 0.9027], ["Sn", 0.9212, 0.9847, 0.8751], ["Sn", 0.6997, 0.1815, 0.7783], ["O", 0.4196, 0.7026, 0.7492], ["O", 0.3678, 0.9415, 0.7541], ["O", 0.4092, 0.2771, 0.7456], ["O", 0.2249, 0.267, 0.8048]]}, "definitions": "The barrier for holes is the channel's valence edge less the insulator's, and that for electrons is the insulator's conduction edge less the channel's. By our own rule, the glass's valence edge passes over one filled level for every 20 anions, which in oxides usually puts it 0.2 to 0.7 eV under the highest, and with nitrogen can put it further. Its conduction edge passes over up to as many empty levels that are spread over fewer than ten atoms.", "run_times": ["r²SCAN and HSE06 on the channel's crystal (4 atoms): 11 s on 16 vCPUs (Intel Xeon).", "melt, quench and vibrations of the glass with PET-MAD, 6 runs (113 atoms): 1,860 to 3,031 s each on 4 vCPUs (AMD EPYC).", "r²SCAN relaxation of the glass in the DFT code, 5 runs (113 atoms): 324 to 1,145 s each on 16 vCPUs (Intel Xeon).", "levels of the glass in the DFT code, once with HSE06 and twice with dielectric-dependent PBE0, 5 runs (113 atoms): 511 to 1,048 s each on 16 vCPUs (Intel Xeon).", "r²SCAN relaxation of the glass in the DFT code, with no result: 767 s on 16 vCPUs (Intel Xeon).", "melt and quench of the insulator on the channel with PET-MAD, 10 runs (293 atoms): 598 to 2,781 s each on 16 vCPUs (AMD EPYC, Intel Xeon).", "r²SCAN relaxation of the stack in the DFT code, 10 runs (383 atoms): 411 to 1,651 s each on 16 vCPUs (Intel Xeon)."]}